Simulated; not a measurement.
{"formula": "Nb3Mn5Co3Al", "space_group": "P3m1", "property": "magnetic ground state among collinear orders", "method": {"name": "r²SCAN", "program": "dft", "known_error": "On metals of V to Ni other than oxides and halides in our tests, it told rightly whether a magnet has a net moment or is an antiferromagnet in 82 of 96, made strong magnets' net moments 14% too large on average, and gave moments to 13 of 22 that have no magnetic order. Its competing phases and elements may have used any of our builds. Put on one zero, their energies agreed within 0.13 meV per atom in nine of ten, but about one magnetic run in fifty ended in another state."}, "notes": ["The moments are spins alone, and a site's is that within a sphere whose radius is about 0.4 of its atom's shortest bond.", "A label such as Nb2 counts that element's sites, in the structure's order.", "r²SCAN puts the magnetic metals Cr, Fe and Co too low in energy beside many of their compounds, so one that has been made can seem unstable, most of all where that element is among its competing phases.", "Plain r²SCAN's moments in the antiferromagnetic metals that we tested were about right where the measured ones are large, but 1 to 2 μB too high where those are about 2 μB or less. Plain r²SCAN also gives moments, small or large, to many metals that have no magnetic order."], "caution": "Some of these results are doubtful; see the notes after them.", "structure": {"cell": {"a": 4.864, "c": 7.759}, "sites": [["Nb", "1a", 0, 0, 0], ["Nb", "1a", 0, 0, 0.3535], ["Nb", "1b", "1/3", "2/3", 0.4904], ["Mn", "1c", "2/3", "1/3", 0.4107], ["Mn", "1c", "2/3", "1/3", 0.9291], ["Mn", "3d", 0.8375, 0.1625, 0.6741], ["Co", "3d", 0.4938, 0.5062, 0.1722], ["Al", "1b", "1/3", "2/3", 0.8702]], "relaxed_in": "r²SCAN", "starting_structure": "a calculated one, made by putting other elements into a structure from the Materials Project or the Crystallography Open Database and relaxing it with the learned potential PET-OMat"}, "values": {"magnetic_order": "antiferromagnetic", "kind_of_order_is_decided_in_this_method": true, "net_moment_μB_per_formula_unit": 0.0, "site_moments_μB": {"Nb2": [0.25, -0.25], "Nb3": [0.16, -0.16], "Mn1": [2.37, -2.37], "Mn2": [2.69, -2.69], "Mn3": [2.48, -2.48, 2.37, -2.37], "Co": [1.08, -1.08, 0.94, -0.94]}, "list_of_orders": [{"order": "the ground state's order (spins opposed in 2/3 of the Co–Co pairs at 2.33 Å, none of the Co–Mn1 pairs at 2.36 Å, 2/3 of the Mn3–Mn3 pairs at 2.42 Å, all of the Mn2–Mn3 pairs at 2.42 Å, none of the Mn3–Mn3 pairs at 2.46 Å and none of the Mn1–Mn3 pairs at 2.52 Å)", "energy_meV_per_magnetic_atom": -87}, {"order": "spins opposed in none of the Co–Co pairs at 2.33 Å, none of the Co–Mn1 pairs at 2.36 Å, none of the Mn3–Mn3 pairs at 2.42 Å, all of the Mn2–Mn3 pairs at 2.42 Å, none of the Mn3–Mn3 pairs at 2.46 Å and none of the Mn1–Mn3 pairs at 2.52 Å (1.3 μB on Co)", "energy_meV_per_magnetic_atom": -85}, {"order": "spins opposed in none of the Co–Co pairs at 2.33 Å, none of the Co–Mn1 pairs at 2.36 Å, none of the Mn3–Mn3 pairs at 2.42 Å, all of the Mn2–Mn3 pairs at 2.42 Å, none of the Mn3–Mn3 pairs at 2.46 Å and all of the Mn1–Mn3 pairs at 2.52 Å (1.5 μB on Co)", "energy_meV_per_magnetic_atom": -71}, {"order": "parallel spins on Mn1, Mn2, Mn3 and Co with Nb1, Nb2 and Nb3 opposed (1.8 to 2.4 μB on Mn and 1.4 μB on Co)", "energy_meV_per_magnetic_atom": 0}, {"order": "Co opposed to Mn (spins opposed in none of the Co–Co pairs at 2.33 Å, all of the Co–Mn1 pairs at 2.36 Å, none of the Mn3–Mn3 pairs at 2.42 Å, none of the Mn2–Mn3 pairs at 2.42 Å, none of the Mn3–Mn3 pairs at 2.46 Å and none of the Mn1–Mn3 pairs at 2.52 Å)", "energy_meV_per_magnetic_atom": 18.9}]}, "ground_state": {"method": "r²SCAN", "program": "dft", "energy_above_hull_meV_per_atom": 151}, "notes_on_the_results": {"notes": ["By their coarse meshes of k-points, the list's energies can be several meV off.", "Spins are opposed in 2/3 of the Co–Co pairs at 2.34 Å and in none of the Co–Mn1 pairs at 2.35 Å.", "This is the lowest state found from 72 collinear starts. The list's distances and energies, per Mn or Co atom, are from rougher runs with fewer k-points, on one structure close to the final one. With the two compared states relaxed and with the full k-points, this state lies 92 meV per Mn or Co atom below the state whose large Mn and Co spins are parallel. The list leaves out further states, from −62 up.", "In its magnetic order, a distortion strains the crystal by up to 0.3% and shifts atoms by up to 0.03 Å, which is averaged out in the structure that is given."]}}